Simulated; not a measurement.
{"formula": "Mg4Au2Sn", "space_group": "R-3m", "property": "relaxed structure and formation energy", "method": {"name": "r²SCAN", "program": "dft", "known_error": "On alloys and other crystals with few anions or none in our tests, it missed measured formation enthalpies by 0.05 eV per atom and volumes by 1.5% on average. Its competing phases and elements may have used any of our builds. Put on one zero, their energies agreed within 0.13 meV per atom in nine of ten, but about one magnetic run in fifty ended in another state."}, "notes": ["A learned potential took the relaxation's first steps, and DFT finished it. No distortion of lower symmetry was looked for, except any that an order of spins or orbitals brings, so the crystal may be unstable against one.", "The values with spin–orbit coupling rest on a further run, with no atom moved. All the others leave it out.", "The hull is built from a list of measured and predicted phases of these elements, in the same method. Most of those were relaxed by a learned potential and then loosely by DFT, which in a few left the potential's cell as it was.", "In our tests the cohesive energies of 22 transition metals missed by 0.4 eV per atom on average, and a compound carries its elements' errors in proportion.", "The states at the Fermi level are averaged over about 0.1 eV.", "A label such as Mg1 counts that element's sites, in the structure's order.", "The formation energy is relative to hcp Mg, fcc Au and grey Sn.", "Our list of phases has no other structure of this formula, so none was compared.", "r²SCAN puts grey tin, the reference for Sn, about 0.1 eV per atom too far below white tin, the metal (against the real difference in Mehl et al., arXiv:2010.07168). So a metal's formation energy can be about 0.1 eV too high for each Sn atom, as our fit to measured intermetallics also finds, with a wide scatter. That changes its energy above the hull only where elemental Sn is a competing phase."], "structure": {"cell": {"a": 4.632, "c": 23.598}, "sites": [["Mg", "6c", 0, 0, 0.1308], ["Mg", "6c", 0, 0, 0.3889], ["Au", "6c", 0, 0, 0.2446], ["Sn", "3a", 0, 0, 0]], "relaxed_in": "r²SCAN", "before_relaxation": {"source": "a calculated one from the Alexandria database", "space_group": "R-3m", "cell": {"a": 4.681, "c": 23.629}, "sites": [["Mg", "6c", 0, 0, 0.1312], ["Mg", "6c", 0, 0, 0.3897], ["Au", "6c", 0, 0, 0.2458], ["Sn", "3a", 0, 0, 0]]}}, "values": {"formation_energy_eV_per_atom": -0.387, "energy_above_hull_meV_per_atom": 80, "cohesive_energy_eV_per_atom": 2.81, "band_gap_eV": 0.0, "states_at_fermi_level_per_eV_per_atom": 0.32, "unenhanced_sommerfeld_coefficient_mJ_per_K2_per_mol_of_atoms": 0.76, "density_g_per_cm3": 6.93, "volume_Å3_per_atom": 20.88, "magnetic_order": "none", "formation_energy_with_spin_orbit_eV_per_atom": -0.397, "band_gap_with_spin_orbit_eV": 0.0, "states_at_fermi_level_with_spin_orbit_per_eV_per_atom": 0.33, "dimensions_of_bonding": 3, "is_polar": false, "nearest_neighbours_Å": {"Mg–Au": 2.69, "Mg–Sn": 2.98}, "neighbours": {"Mg1": "4 Au (1 at 2.69 and 3 at 2.85 Å), 1 Sn at 3.09 Å and 6 Mg (3 at 3.17 and 3 at 3.21 Å)", "Mg2": "4 Au (3 at 2.79 and 1 at 3.41 Å), 3 Sn at 2.98 Å and 3 Mg at 3.21 Å", "Au": "8 Mg (7 at 2.69 to 2.85 and 1 at 3.41 Å) and 3 Sn at 3.40 Å", "Sn": "8 Mg (6 at 2.98 and 2 at 3.09 Å) and 6 Au at 3.40 Å"}, "lowest_mixture_of_other_formulas": [{"formula": "Mg5Au3", "space_group": "I4/mcm", "share_of_atoms": 0.571, "formation_energy_eV_per_atom": -0.542, "structure_is_from": "Alexandria"}, {"formula": "Mg2Sn", "space_group": "Fm-3m", "share_of_atoms": 0.214, "formation_energy_eV_per_atom": -0.26, "structure_is_from": "the Materials Project"}, {"formula": "MgAuSn", "space_group": "F-43m", "share_of_atoms": 0.214, "formation_energy_eV_per_atom": -0.473, "structure_is_from": "the Materials Project"}], "energy_above_that_mixture_meV_per_atom": 80}, "notes_on_the_results": {"notes": ["No moments survive from a start with parallel spins."]}, "run_times": {"relaxation_and_ground_state": ["The learned potential PET-MAD, first guess at the structure, which DFT may not use (7 atoms): 12 s on 4 vCPUs (AMD EPYC).", "r²SCAN single point, 4 runs (7 atoms): from 6 s (64 k-points, spin-polarised) to 12 s (256 k-points, spin-polarised, light settings) on 4 vCPUs (AMD EPYC), summing to 38 s.", "r²SCAN relaxation (7 atoms, 256 k-points, 6 steps): 17 s on 4 vCPUs (AMD EPYC).", "r²SCAN relaxation (7 atoms, 784 k-points, 4 steps): 12 s on 16 vCPUs (AMD EPYC).", "r²SCAN single point with band energies (7 atoms, 338 k-points, bands at 154 k-points): 18 s on 4 vCPUs (AMD EPYC).", "r²SCAN single point with density of states (7 atoms, 196 k-points, 1,568-point k-mesh for the density of states): 14 s on 4 vCPUs (AMD EPYC).", "r²SCAN+SOC single point with density of states (7 atoms, 196 k-points, 1,568-point k-mesh for the density of states): 17 s on 16 vCPUs (AMD EPYC).", "Together these used 14 vCPU-minutes."]}}